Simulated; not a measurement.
{"formula": "CuZn7", "space_group": "P-6m2", "property": "relaxed structure and formation energy", "method": {"name": "r²SCAN", "program": "dft", "known_error": "On alloys and other crystals with few anions or none in our tests, it missed measured formation enthalpies by 0.05 eV per atom and volumes by 1.5% on average. Its competing phases and elements may have used any of our builds. Put on one zero, their energies agreed within 0.13 meV per atom in nine of ten, but about one magnetic run in fifty ended in another state."}, "notes": ["The hull is built from a list of measured and predicted phases of these elements, in the same method. Most of those were relaxed by a learned potential and then loosely by DFT, which in a few left the potential's cell as it was.", "In our tests the cohesive energies of 22 transition metals missed by 0.4 eV per atom on average, and a compound carries its elements' errors in proportion.", "The states at the Fermi level are averaged over about 0.1 eV.", "A label such as Zn1 counts that element's sites, in the structure's order.", "The formation energy is relative to fcc Cu and hcp Zn.", "Our list of phases has no other structure of this formula, so none was compared."], "values": {"formation_energy_eV_per_atom": -0.045, "energy_above_hull_meV_per_atom": 2, "cohesive_energy_eV_per_atom": 1.82, "band_gap_eV": 0.0, "states_at_fermi_level_per_eV_per_atom": 0.16, "unenhanced_sommerfeld_coefficient_mJ_per_K2_per_mol_of_atoms": 0.37, "density_g_per_cm3": 7.98, "volume_Å3_per_atom": 13.56, "magnetic_order": "none", "dimensions_of_bonding": 3, "is_polar": false, "nearest_neighbours_Å": {"Cu–Zn": 2.61, "Zn–Zn": 2.63}, "neighbours": {"Cu": "12 Zn (6 at 2.61 and 6 at 2.73 Å) [anticuboctahedron]", "Zn1": "12 Zn (6 at 2.63 and 6 at 2.73 Å) [anticuboctahedron]", "Zn2": "10 Zn at 2.63 to 2.74 Å and 2 Cu at 2.73 Å [anticuboctahedron]", "Zn3": "2 Cu at 2.61 Å and 10 Zn at 2.64 to 2.79 Å [anticuboctahedron]"}, "lowest_mixture_of_other_formulas": [{"formula": "CuZn5", "space_group": "P-62m", "share_of_atoms": 0.75, "formation_energy_eV_per_atom": -0.062, "structure_is_from": "OQMD"}, {"formula": "Zn", "share_of_atoms": 0.25}], "energy_above_that_mixture_meV_per_atom": 2}, "structure": {"cell": {"a": 5.458, "c": 4.205}, "sites": [["Cu", "1a", 0, 0, 0], ["Zn", "1d", "1/3", "2/3", 0.5], ["Zn", "3j", 0.5004, 0.4996, 0], ["Zn", "3k", 0.8371, 0.1629, 0.5]], "relaxed_in": "r²SCAN", "before_relaxation": {"source": "a calculated one from the Alexandria database", "space_group": "P-6m2", "cell": {"a": 5.381, "c": 4.601}, "sites": [["Cu", "1a", 0, 0, 0], ["Zn", "1d", "1/3", "2/3", 0.5], ["Zn", "3j", 0.5003, 0.4997, 0], ["Zn", "3k", 0.8354, 0.1646, 0.5]]}}, "notes_on_the_results": {"notes": ["DFT reaches this structure both by itself and after a learned potential has taken the relaxation's first steps. No distortion of lower symmetry was looked for, except any that an order of spins or orbitals brings, so the crystal may be unstable against one.", "The relaxed crystal is itself among the listed phases, one from Alexandria.", "No lower state came from starting with parallel spins."]}, "run_times": {"relaxation_and_ground_state": ["The learned potential PET-MAD, first guess at the structure, which DFT may not use (8 atoms): 14 s on 4 vCPUs (AMD EPYC).", "r²SCAN single point, 6 runs (8 atoms): from 7 s (441 k-points, light settings) to 16 s (972 k-points) on 4 vCPUs (AMD EPYC), summing to 69 s.", "r²SCAN relaxation, 3 runs (8 atoms): from 10 s (150 k-points, 5 steps) to 20 s (441 k-points, 7 steps) on 4 vCPUs (AMD EPYC), summing to 46 s.", "r²SCAN relaxation (8 atoms, 972 k-points, 6 steps): 10 s on 16 vCPUs (AMD EPYC).", "r²SCAN single point with band energies (8 atoms, 490 k-points, bands at 171 k-points): 23 s on 4 vCPUs (AMD EPYC).", "Together these used 13 vCPU-minutes."]}}